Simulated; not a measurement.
{"molecule": "AuMe(CNMe)", "what": "The cross section and rate for the ionisation of methyl(methyl isocyanide)gold by electrons, with its polarisability, in the gas", "formula": "C3H6AuN", "ligands": {"Me": "methyl", "CNMe": "methyl isocyanide"}, "about": "Each species is calculated as one molecule in vacuum, in its lowest form found. Molecules are chosen to fill series, and some have never been made.", "series": ["The ions of AuMeL (L neutral), in the gas"], "method": {"structure": "The lowest form found of the neutral, a singlet, from starts that the learned potential OrbMol-v2 proposed. It was relaxed in ωB97X-D3(BJ), in PySCF.", "cross_section": "The binary-encounter-Bethe (BEB) model of Kim and Rudd (Phys. Rev. A 50, 3954), a formula with no fitted constant, on the binding and kinetic energies of Hartree–Fock orbitals from PySCF 2.15.1. Those are in def2-TZVP. The level with the largest share (100%) of the orbital that ωB97X-D3(BJ)'s ion lacks is moved to ωB97M-V's vertical ionisation energy, as is any that lies above that, and the others keep Hartree–Fock's energies, which are often too deep. The rates depend strongly on those levels, so they're rougher than the peak. It's the total over all the ions that a collision gives, but leaves out excitation followed by autoionisation. Orbitals of like energies are listed together. Atoms beyond Ne have that basis uncontracted, and SBKJC core potentials, after Huo and Kim (Chem. Phys. Lett. 319, 576). Ionisation from those cores is left out.", "on_G₀W₀'s_levels": "The same sum, on ωB97X-D3(BJ)'s orbitals in that basis, with their binding energies from PySCF's G₀W₀ (density-fitted, by analytic continuation), and with no level moved. Each estimates a band of the photoelectron spectrum, without spin–orbit coupling, though beyond about 20 eV a real band often breaks up into satellites. Levels that DFT puts deeper than 40 eV only keep DFT's energies, and are marked so. A level's make-up is Löwdin's, in the free atoms' orbitals.", "dipole_and_polarisability": "ωB97M-V without its VV10 term, in PySCF, with all electrons in x2c-TZVPPall and diffuse functions. The polarisability is the electronic part alone, from the dipole in small static fields."}, "checks_against_measurements": ["On 1 measured peak cross section of a transition metal's compound, BEB on Hartree–Fock's levels is off by 0.30 Å² (2.0%), but that is too few to judge. BEB on G₀W₀'s levels is off by 9.7%.", "The rates, and the cross sections away from the peak, aren't checked.", "On 23 measured first photoelectron bands of transition metals' compounds (mostly closed shells), G₀W₀ is off by a mean of 0.25 eV (2.6%) and at most 0.7 eV, which passes the limit of 5% that was set beforehand. Their deeper levels aren't checked.", "On 16 measured polarisabilities (of hydrides, halides, three metallocenes and OsO4), ωB97M-V is off by a mean of 0.31 Å³ (3.6%), which passes the limit of 6% that was set beforehand, as do its trends. It had no case like this one, so this counts as unchecked."], "vertical_ionisation_energy_eV": {"ωB97M-V": 8.41, "PBE0-D3(BJ)": 8.45, "r²SCAN-D4": 8.53, "B2GP-PLYP-D3(BJ)": 8.57, "CCSD(T)": 8.63}, "Hartree–Fock_orbitals_[binding_eV,kinetic_eV,electrons]": [[8.5, 30.4, 2, "moved to the ionisation energy"], [11.2, 50.3, 2], [11.4, 57.7, 4], [12.0, 69.2, 4], [13.7, 33.1, 4], [14.7, 40.1, 4], [18.0, 44.2, 2], [18.4, 29.3, 4], [21.2, 43.4, 2], [23.5, 33.3, 2], [29.0, 43.9, 2], [36.0, 59.0, 2], [74.8, 68.0, 6], [127.5, 52.4, 2], [306.8, 436.0, 6], [425.7, 601.7, 2]], "BEB_cross_section_Å²": {"10 eV": 0.333, "12 eV": 0.869, "15 eV": 2.51, "20 eV": 5.63, "30 eV": 10.3, "50 eV": 14.2, "70 eV": 15.2, "100 eV": 14.9, "200 eV": 12.1, "500 eV": 7.24, "1000 eV": 4.43}, "its_peak": {"eV": 78, "Å²": 15.2}, "BEB_rate_coefficient_for_Maxwellian_electrons_m³_per_s": {"kT = 2 eV": {"value": 5.2e-16, "with_the_methods'_highest_and_lowest_ionisation_energies": [4.7e-16, 5.2e-16]}, "kT = 3 eV": {"value": 3.6e-15, "with_the_methods'_highest_and_lowest_ionisation_energies": [3.4e-15, 3.6e-15]}, "kT = 5 eV": {"value": 2.1e-14, "with_the_methods'_highest_and_lowest_ionisation_energies": [2.1e-14, 2.1e-14]}, "kT = 10 eV": {"value": 1.1e-13, "with_the_methods'_highest_and_lowest_ionisation_energies": [1e-13, 1.1e-13]}}, "on_G₀W₀'s_levels": {"G₀W₀_levels_[binding_eV,kinetic_eV,electrons,make-up]": [[8.5, 31.1, 2, "44% C 2p, 35% Au 6s"], [10.1, 60.0, 4, "70% Au 5d"], [10.2, 50.3, 2, "43% Au 5d, 35% C 2p"], [10.2, 68.1, 4, "99% Au 5d"], [12.8, 31.9, 4, "48% C 2p, 29% H 1s"], [13.8, 39.5, 4, "43% C 2p, 29% N 2p"], [15.9, 44.4, 2, "41% C 2p, 23% Au 5d"], [17.3, 30.2, 4, "50% C 2p, 23% N 2p"], [19.4, 43.9, 2, "31% C 2p, 21% H 1s"], [20.6, 34.3, 2, "51% C 2s, 39% H 1s"], [25.9, 45.8, 2, "40% C 2s, 37% N 2p"], [30.9, 59.5, 2, "50% N 2s, 25% C 2s"], [66.6, 68.7, 6, "100% Au 5p", "DFT's"], [115.3, 53.8, 2, "98% Au 5s", "DFT's"], [280.7, 435.5, 6, "99% C 1s", "DFT's"], [394.3, 601.1, 2, "99% N 1s", "DFT's"]], "BEB_cross_section_Å²": {"10 eV": 0.309, "12 eV": 1.5, "15 eV": 3.7, "20 eV": 7.41, "30 eV": 12.7, "50 eV": 16.8, "70 eV": 17.6, "100 eV": 17.2, "200 eV": 13.7, "500 eV": 8.15, "1000 eV": 4.96}, "its_peak": {"eV": 74, "Å²": 17.6}, "BEB_rate_coefficient_for_Maxwellian_electrons_m³_per_s": {"kT = 2 eV": 7.3e-16, "kT = 3 eV": 5e-15, "kT = 5 eV": 2.9e-14, "kT = 10 eV": 1.3e-13}, "agreement": "Its first level, at 8.48 eV, is 1% above ωB97M-V's vertical ionisation energy. Its peak is 16% above that on Hartree–Fock's levels, and its rate at kT = 3 eV is 40% above theirs."}, "in_ωB97M-V": {"dipole_moment_D": 7.62, "mean_polarisability_Å³": 12.3}, "atoms_in_ωB97X-D3(BJ)_Å": "Au 0.000 0.000 0.000; C 1.625 -0.388 -1.195; H 2.530 0.084 -0.799; H 1.818 -1.463 -1.268; H 1.471 -0.009 -2.210; C -1.574 0.380 1.154; N -2.490 0.603 1.824; C -3.616 0.877 2.651; H -3.839 1.943 2.613; H -4.474 0.309 2.289; H -3.389 0.585 3.676", "run_times": ["ωB97X-D3(BJ) relaxations of a neutral species, with its vibrations, and its single points in four functionals and with spin–orbit coupling, and its ions at that structure, its Hartree–Fock orbitals and its dipole in small fields, in PySCF (11 atoms): 461 s on 8 vCPUs (Intel Xeon).", "ωB97X-D3(BJ) single points of a neutral and its cation, with the neutral's Hartree–Fock orbitals and G0W0 levels, in PySCF (11 atoms): 45 s on 4 vCPUs (Intel Xeon)."]}